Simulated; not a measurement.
{"formula": "Cu2HgO4", "space_group": "I4_1/amd", "property": "dielectric response", "method": {"name": "r²SCAN perturbation theory, at 0 K", "program": "dft", "known_error": "In our tests against measurements, in r²SCAN, electronic permittivities over 5, in transition metals' compounds, were typically 16% too high (12 crystals)."}, "notes": ["In our tests on crystals that have gaps under 1.5 eV and no Pb or Bi, the electronic permittivity was up to 40% off.", "Our six compounds of Cu had electronic permittivities 15 to 38% too high.", "The indices and the reflectance, at normal incidence, hold well below the gap and above the vibrations, and the polarisability is by Clausius and Mossotti's relation. A single permittivity is a mean over directions, and the single index and the reflectance follow from the mean electronic permittivity. The principal indices are listed lowest first, and the birefringence is their spread.", "Tensors have x along a and y in the plane of a and b, and a Born tensor is that of the atom at its site's listed position, with a row for each direction of the field.", "The listed frequencies are harmonic, at Γ and transverse, with each degenerate set given once. Stability away from Γ wasn't calculated.", "The values leave out spin–orbit coupling.", "The remaining notes are on the crystal's structure and ground state.", "r²SCAN binds monovalent Cu in oxides too weakly against divalent Cu and the metal, by about 0.1 eV for each Cu atom in our test against measurement. So it makes Cu₂O unstable against CuO and Cu, though the real one is stable.", "In our tests on oxides and fluorides of Cu or Ag that is beyond divalent, the gap in r²SCAN was typically 45 to 65% narrower than HSE06's, which may itself be too wide."], "caution": "Some of these results are doubtful; see the notes after them.", "values": {"static_permittivity": null, "electronic_permittivity": 8.23, "ionic_permittivity": null, "refractive_index": 2.87, "principal_refractive_indices": [2.311, 3.111, 3.111], "birefringence": 0.8, "reflectance_below_the_gap": 0.233, "electronic_polarisability_Å3_per_formula_unit": 14.7, "static_permittivity_tensor": null, "electronic_permittivity_tensor": [[9.68, 0, 0], [0, 9.68, 0], [0, 0, 5.34]], "born_charges_e": [{"site": "Cu", "mean": 2.03, "tensor": [[0.99, 0, 0], [0, 4.32, -0.74], [0, 0.46, 0.78]]}, {"site": "Hg", "mean": 2.75, "tensor": [[2.83, 0, 0], [0, 2.83, 0], [0, 0, 2.57]]}, {"site": "O", "mean": -1.7, "tensor": [[-2.49, 0, 0], [0, -1.58, -0.15], [0, -0.36, -1.03]]}], "infrared_active_frequencies_cm-1": [16, 115, 142, 169, 329, 352, 403, 594, 639, 648], "permittivity_that_each_adds": null, "other_optical_frequencies_cm-1": [47, 85, 129, 250, 255, 264, 290, 305, 352, 448, 451, 475, 476, 573, 584, 594, 623, 624, 649], "highest_polar_longitudinal_frequency_cm-1": 671}, "structure": {"origin_choice": 2, "cell": {"a": 5.452, "c": 11.724}, "sites": [["Cu", "8c", 0, 0, 0], ["Hg", "4b", 0, 0.25, 0.375], ["O", "16h", 0, 0.0283, 0.7651]], "relaxed_in": "r²SCAN", "starting_structure": "a guess, made by putting other elements into another crystal's structure, and relaxing or resizing it with learned potentials"}, "ground_state": {"method": "r²SCAN", "program": "dft", "energy_above_hull_meV_per_atom": 40, "magnetic_order": "none"}, "notes_on_the_results": {"notes": ["The least direct gap is only 1.12 eV in r²SCAN, whose gaps are usually too narrow, so the electronic permittivity and the figures that grow with it may be too large. In our tests r²SCAN's ε∞ was 7% above measurement in GaAs, but 29% in Cu₂O, whose band edge has d states.", "The static permittivity is too unsure to count as a result. A polar vibration, at 16 cm⁻¹, is too near zero to tell whether the crystal would distort, since for such a vibration a real frequency under 20 cm⁻¹ can't be told from an imaginary one. As calculated, the static permittivity would be 83.7 in the plane of a and b and 7.08 along c, with a mean of 58.1. The polar vibrations' mean frequency, weighted by what each adds and taken over inverse squares, is only roughly 17 cm⁻¹.", "The lowest optical vibration's kinetic energy is 44% Cu, 33% Hg and 23% O, and the highest one's 79% O and 21% Cu.", "The structure's symmetry forbids piezoelectricity.", "The remaining notes are on the crystal's structure and ground state.", "Another structure of this formula, one built by analogy with a form of Cu₂CdO₄, in space group I4_1/a, lies 40 meV per atom below the crystal."]}, "run_times": {"this_property": ["r²SCAN DFPT Γ-point phonons, permittivity and Born charges with their ground state (14 atoms, 147 k-points, further k-points of its own for the field's response): 50 s on 16 vCPUs (AMD EPYC).", "r²SCAN DFPT Γ-point phonons with their ground state (14 atoms, 600 k-points): 1.8 min on 16 vCPUs (AMD EPYC).", "Together these used 42 vCPU-minutes."]}}